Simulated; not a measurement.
{"title": "Diffusion of Ni through NbB₂, by Nb vacancies", "series": ["Guests in NbB₂, on the Nb site", "Ni in conducting borides, oxides and phosphides, on a metal's site"], "method": "Plane-wave PAW DFT in our DFT code, in a neutral periodic cell of the ideal crystal, of fixed size, at 0 K, with no zero-point energy or spin–orbit coupling. The learned potentials PET-MAD-S 1.6 and PET-OMat-S 1.0 proposed starting structures, and give none of the values. r²SCAN relaxed them with quicker settings: a 2×2×2 k-mesh, a smearing of 0.2 eV, coarser grids, larger cores for a host's late metals, and plane waves that fade out around 390 eV. r²SCAN's energies are single points at those structures, on a 6×6×5 mesh (interpolated from a coarser one) with that cutoff at 510 eV and a search for lower electronic and magnetic states, and are extrapolated from a smearing of 0.1 eV to none. PBEsol, RPBE and optB86b-vdW gave single points on the coarse mesh, with spin only where r²SCAN has moments and with those structures stretched to each one's own lattice, and take r²SCAN's correction for the mesh. HSE06 did likewise at r²SCAN's lattice, for r²SCAN's lowest form and highest saddle alone, though a hybrid on so coarse a mesh is unreliable in a conductor.", "search": "As the barrier was high, each potential led a search of its own. In the one that is kept, the potential found 19 forms and tried 185 paths between them. Over both, r²SCAN made 46 relaxations, screened the saddles that could matter by single points, and made 32 climbing-image elastic bands, from bent starts. No saddle's vibrations were calculated. The search allows one vacancy, within 5.6 Å of the guest, and at most one host atom on a wrong site, so it leaves out clusters of vacancies. This is diffusion through the perfect lattice, while in a real film grain boundaries are often much faster.", "definitions": "The migration barrier is the highest saddle of the lowest path found on which the guest can travel without end, over the defect's lowest form. The pair has to travel as a whole, so the vacancy must also get round the guest, or leave it and come back. A binding energy is positive where the two attract. The activation energies are the highest saddle over the lone guest on its site, with and without the cost of making the vacancy, and hold at low temperature while few guests are paired. But where a vacancy costs less than the binding energy, most guests on these sites are paired in equilibrium, so the one with equilibrium vacancies counts from the pair, and equals the migration barrier. Clusters aren't allowed for. A guest that prefers another sort of site has to pay that difference too. A removed host atom joins its own pure element (body-centred cubic Nb; α-rhombohedral B), so energies for different sites aren't for one equilibrium. A relaxation volume is by how much the defect would swell the crystal at a fixed shape (which the bulk modulus also assumes), and directions are on the conventional cell's three axes.", "known_errors": "Against measurements, the main method's activation energies with equilibrium vacancies, taken at a pure element's chemical potential or midway between the two and not at these records' narrower limits, were 51% off on average (2.25 eV, and at worst 101% too high, for Mo in MoSi₂) for 10 cases in TiC, ZrC, NbC, NiAl, MoSi₂, TiSi₂, CoSi₂ and TiN, and 9 were too high. That misses our mark for the values. The other functionals erred alike. The cell's size and the search's limits explain a part. The rest, which wasn't tested, is probably that real samples are off stoichiometry, and diffuse by clusters of defects or along boundaries. So diffusion in a real film may be many decades faster. The barrier wasn't checked apart from the other terms. In tests, a final mesh 1.6 times as dense moved 9 barriers by 0.01 eV on average (0.4% of their size, and 0.03 eV at most), and 21 vacancies' formation energies by 0.03 eV on average (1.4% of their size, and 0.13 eV at most). Cells of twice the size moved 14 barriers by 0.09 eV on average (3.0% of their size, and 0.39 eV at most), and 12 vacancies' formation energies by 0.07 eV on average (2.3% of their size, and 0.29 eV at most). VASP in our DFT code's place moved 7 barriers by 0.01 eV on average (0.3% of their size, and 0.02 eV at most), and 4 vacancies' formation energies by 0.01 eV on average (0.3% of their size, and 0.02 eV at most). The search can miss a lower path or form. Of 53 routes that a test searched again, twice as hard and with other potentials, 4 ended with a saddle or a resting form over 0.1 eV lower, and 2 with one that much higher, by up to 23% of the barrier. Binding energies are less sure in proportion. The denser mesh moved 7 of them by 0.03 eV on average (9% of their size, and 0.06 eV at most), and the larger cells moved 10 by 0.04 eV (10%, and 0.14 eV at most).", "doubts": ["Some of these results are doubtful; see the notes after them."], "host": {"name": "NbB₂", "structure": "AlB₂ type", "space_group": "P6/mmm (191)", "r²SCAN lattice constants, Å": [3.102, 3.102, 3.324], "r²SCAN bulk modulus, GPa": 297, "supercell": "192 sites, at least 12.41 Å from their images", "formation energy, eV per atom": {"r²SCAN": -0.75, "PBEsol": -0.79, "RPBE": -0.71, "optB86b-vdW": -0.74}, "r²SCAN mean Bader charges, e": {"Nb": 1.42, "B": -0.71}}, "values": {"migration barrier, eV": {"r²SCAN": 4.76, "PBEsol": 5.0, "RPBE": 4.62, "optB86b-vdW": 4.67, "HSE06": 4.93}, "vacancy's formation energy, eV": {"against pure Nb": {"r²SCAN": 1.35, "PBEsol": 1.87, "RPBE": 1.36, "optB86b-vdW": 1.57}}, "binding energy of the lowest pair, eV": {"r²SCAN": 0.01, "PBEsol": 0.01, "RPBE": 0.01, "optB86b-vdW": 0.0}, "activation energy at a fixed concentration of vacancies, eV": {"r²SCAN": 4.75, "PBEsol": 5.0, "RPBE": 4.62, "optB86b-vdW": 4.67}, "r²SCAN binding energy of a pair 5.37 Å apart, eV": 0.01, "the path's highest hop that moves the guest": {"in which": "the guest moves 1.4 Å", "its top over the lowest pair, eV": {"r²SCAN": 0.48, "PBEsol": 0.58, "RPBE": 0.5, "optB86b-vdW": 0.47}}, "directions": "That barrier is for travel within the (0 0 1) plane or any equivalent. A vacancy that goes further than 5.6 Å from the guest wasn't tried, and might open more directions at that barrier.", "migration barrier in all three dimensions (an upper bound), eV": {"r²SCAN": 7.32, "PBEsol": 7.5, "RPBE": 7.16, "optB86b-vdW": 7.28}, "agreement": "r²SCAN, PBEsol, RPBE and optB86b-vdW put the migration barrier from 4.62 to 5.00 eV, a spread of 8% of r²SCAN's value."}, "rates": {"about": "Each is log₁₀ of a rate in s⁻¹, as ν exp(−E/kT) with that functional's energy. ν is 5.1 THz, the frequency in a sine-shaped well of the limiting hop's r²SCAN height, length and mass. That leaves out the entropy and the number of equivalent hops, which can add two or more decades, and an error of 0.1 eV is 0.75 decades at 400 °C.", "one pair's passages over the highest saddle": {"100 °C": {"r²SCAN": -51.6, "PBEsol": -54.8, "RPBE": -49.7, "optB86b-vdW": -50.3}, "400 °C": {"r²SCAN": -22.9, "PBEsol": -24.7, "RPBE": -21.9, "optB86b-vdW": -22.2}, "800 °C": {"r²SCAN": -9.6, "PBEsol": -10.8, "RPBE": -9.0, "optB86b-vdW": -9.2}}}, "the lowest form, in r²SCAN": {"form": "The guest is on a site of Nb, 0.67 Å from its centre. Empty site: Nb (5.4 Å from the guest).", "guest's nearest atoms' distances, Å": {"B": [2.06, 2.06, 2.07, 2.07, 2.07, 2.07]}, "guest's Bader charge, e": 0.28, "guest's Bader volume, Å³": 9.9, "guest's moment, μB": 0.0, "relaxation volume, Å³": -5.7, "atoms around the guest (x y z from it, Å)": "B 1.56 -0.90 1.02; B -1.56 -0.90 1.02; B 1.56 0.91 1.01; B -1.56 0.91 1.01; B 0.00 1.81 1.01; B 0.00 -1.81 1.01; Nb 0.00 0.00 2.72; B 1.52 -0.88 -2.31; B -1.52 -0.88 -2.31; B 0.00 1.77 -2.30; B -1.52 0.89 -2.31; B 1.52 0.89 -2.31; B 0.00 -1.77 -2.31; Nb 1.54 -2.68 -0.68; Nb -1.54 -2.68 -0.68; Nb -3.09 0.01 -0.68; Nb 3.09 0.01 -0.68; Nb 1.55 2.68 -0.68; Nb -1.55 2.68 -0.68"}, "the highest saddle, in r²SCAN": {"on a hop in which": "an atom of Nb moves 3.05 Å", "that atom's nearest atoms' distances, Å": {"B": [2.08, 2.08, 2.36, 2.36, 2.39, 2.39, 2.51, 2.51], "Ni": [2.65]}, "guest's nearest atoms' distances, Å": {"B": [2.04, 2.04, 2.19, 2.19, 2.31, 2.31], "Nb": [2.57, 2.65, 2.65]}, "guest's Bader charge, e": 0.08, "guest's Bader volume, Å³": 9.9, "guest's moment, μB": 0.0, "relaxation volume, Å³": -0.4, "atoms around the guest (x y z from it, Å)": "B -1.02 0.48 -1.70; B -1.02 0.48 1.70; B 0.54 1.32 -1.66; B 0.54 1.32 1.66; B -0.96 -1.29 1.66; B -0.96 -1.29 -1.66; Nb -1.06 2.34 0.00; Nb -2.62 -0.41 0.00; Nb 2.15 -1.55 0.00; B 2.10 0.36 1.62; B 2.10 0.36 -1.62; B 0.60 -2.20 1.70; B 0.60 -2.20 -1.70; Nb 2.09 2.16 0.00; Nb -0.89 -3.03 0.00; B 2.10 -1.32 -2.06; B 2.10 -1.32 2.07; B -2.57 1.38 1.67; B -2.57 1.38 -1.67"}, "path": {"about": "Energies here are r²SCAN's with the quicker settings, over form A, which is the lowest with the final ones. These hops can be repeated without end, and each round advances the guest by 1.55 Å along [1 0 0] on average.", "forms": {"A": {"energy, eV": 0.0, "form": "The guest is on a site of Nb, 0.67 Å from its centre. Empty site: Nb (5.4 Å from the guest)."}, "B": {"energy, eV": 0.12, "form": "The guest lies off the sites, 0.85 Å from the nearest. Empty sites: Nb (0.9 Å from the guest), Nb (2.3 Å from the guest)."}}, "hops": [{"from": "B", "to": "B", "in which": "an atom of Nb moves 3.05 Å", "top, eV": 4.74}, {"from": "B", "to": "B", "in which": "the guest moves 1.4 Å", "top, eV": 0.45}]}, "notes_on_the_results": {"doubts": ["In r²SCAN this ideal crystal would gain by forming vacancies at any chemical potentials, so a real one probably differs from it, and nothing is given for an equilibrium.", "A host atom's hop limits the path, and atoms can take wrong sites well under its top. Cycles with two host atoms on wrong sites weren't tried, so the barrier is an upper bound."]}, "run_times": ["r²SCAN relaxation of the perfect supercell, in our DFT code (192 atoms): 84 s on 16 vCPUs (AMD EPYC).", "r²SCAN single points at the full cutoff, on the fine mesh with a search for lower electronic states, and on the coarse mesh, in our DFT code, 3 runs (191 to 192 atoms): 463 to 1,303 s each on 32 vCPUs (AMD EPYC, Intel Xeon).", "single points in PBEsol, RPBE, optB86b-vdW, in our DFT code, 3 runs (191 to 192 atoms): 314 to 760 s each on 8 vCPUs (AMD EPYC, Intel Xeon).", "relaxations of a reference crystal or molecule in each functional, in our DFT code, 8 runs (1 to 36 atoms): 7 to 52 s each on 8 vCPUs (AMD EPYC).", "a search for forms and paths with the learned potential PET-OMat-S 1.0, which only proposes structures (191 atoms): 1,756 s on 8 vCPUs (AMD EPYC).", "a stretch of the search for the lowest path, which is many r²SCAN relaxations and elastic bands, in our DFT code, 7 runs (191 atoms): 7 to 6,828 s each on 16 vCPUs (AMD EPYC, Intel Xeon).", "a search for forms and paths with the learned potential PET-MAD-S 1.6, which only proposes structures (191 atoms): 5,032 s on 8 vCPUs (Intel Xeon).", "a stretch of the search for the lowest path, which is many r²SCAN relaxations and elastic bands, in our DFT code (191 atoms): 698 s on one H100.", "r²SCAN single points at the full cutoff, on the fine mesh with a search for lower electronic states, and on the coarse mesh, in our DFT code, 5 runs (191 atoms): 43 to 56 s each on one H100.", "single points in PBEsol, RPBE, optB86b-vdW, in our DFT code (191 atoms): 37 s on one H100.", "single points in HSE06, in our DFT code (191 atoms): 75 s on one H100.", "a search for single sites' forms with the learned potential PET-OMat-S 1.0, which only proposes structures, 2 runs (191 to 192 atoms): 204 to 722 s each on 4 vCPUs (AMD EPYC).", "r²SCAN relaxations of one site, in our DFT code, 2 runs (191 to 192 atoms): 99 to 363 s each on 8 vCPUs (AMD EPYC)."]}